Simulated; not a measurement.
{"formula": "Sr(OH)Br", "space_group": "C2/m", "property": "infrared spectrum", "method": {"name": "r²SCAN, from the harmonic vibrations at Γ and the Born charges", "program": "dft", "known_error": "In our tests of r²SCAN on 200 measured infrared and Raman lines of 41 crystals, half of the frequencies were within 1.6% and nine in ten within 7%, soft ones worst, but no intensity was compared with a measurement."}, "notes": ["By symmetry, the optical modes are 8Ag + 4Bg, seen in Raman spectra alone; and 3Au + 6Bu, seen in infrared spectra alone.", "Only a few kinds of bond are examined in naming a mode's motion, so it may also stretch others.", "The lines are at their harmonic, transverse frequencies. Stability away from Γ wasn't calculated. Intensities are areas, averaged over directions and for a mole of the formula as it's written. A relative one has the largest as 100, and is null where symmetry forbids the line. Brackets give the direction of the field that is absorbed. Only the main shares of the kinetic energy are given.", "Harmonic stretches of bonds to H lie several per cent above the real ones.", "The remaining notes are on the crystal's structure and ground state.", "The gap in r²SCAN is typically 20 to 30% too narrow, by our tests."], "values": {"infrared_active_lines": 9, "strongest_line_cm-1": 584, "its_intensity_km_per_mol": 299, "total_intensity_km_per_mol": 1091, "highest_polar_longitudinal_frequency_cm-1": 3793, "lines": [{"frequency_cm-1": 58, "symmetry": "Ag", "relative_intensity": null, "raman_active": true, "kinetic_energy": "Sr 62%, Br 32%"}, {"frequency_cm-1": 62, "symmetry": "Bg", "relative_intensity": null, "raman_active": true, "kinetic_energy": "Br 91%"}, {"frequency_cm-1": 81, "symmetry": "Au (∥ b)", "relative_intensity": 12, "raman_active": false, "kinetic_energy": "Br 57%, Sr 38%"}, {"frequency_cm-1": 94, "symmetry": "Ag", "relative_intensity": null, "raman_active": true, "kinetic_energy": "Br 98%"}, {"frequency_cm-1": 106, "symmetry": "Bu (⊥ b)", "relative_intensity": 14, "raman_active": false, "kinetic_energy": "Br 56%, Sr 40%"}, {"frequency_cm-1": 108, "symmetry": "Bg", "relative_intensity": null, "raman_active": true, "kinetic_energy": "Sr 83%"}, {"frequency_cm-1": 117, "symmetry": "Bu (⊥ b)", "relative_intensity": 16, "raman_active": false, "kinetic_energy": "Br 56%, Sr 42%"}, {"frequency_cm-1": 119, "symmetry": "Ag", "relative_intensity": null, "raman_active": true, "kinetic_energy": "Br 66%, Sr 33%"}, {"frequency_cm-1": 160, "symmetry": "Ag", "relative_intensity": null, "raman_active": true, "kinetic_energy": "Sr 91%"}, {"frequency_cm-1": 243, "symmetry": "Ag", "relative_intensity": null, "raman_active": true, "kinetic_energy": "O 87%", "motion": "shifts OH groups"}, {"frequency_cm-1": 279, "symmetry": "Bu (⊥ b)", "relative_intensity": 31, "raman_active": false, "kinetic_energy": "O 84%", "motion": "shifts OH groups"}, {"frequency_cm-1": 296, "symmetry": "Bu (⊥ b)", "relative_intensity": 34, "raman_active": false, "kinetic_energy": "O 77%", "motion": "shifts OH groups"}, {"frequency_cm-1": 302, "symmetry": "Ag", "relative_intensity": null, "raman_active": true, "kinetic_energy": "O 90%", "motion": "shifts OH groups"}, {"frequency_cm-1": 304, "symmetry": "Au (∥ b)", "relative_intensity": 56, "raman_active": false, "kinetic_energy": "O 81%", "motion": "shifts OH groups"}, {"frequency_cm-1": 318, "symmetry": "Bg", "relative_intensity": null, "raman_active": true, "kinetic_energy": "O 89%", "motion": "shifts OH groups"}, {"frequency_cm-1": 517, "symmetry": "Bu (⊥ b)", "relative_intensity": 70, "raman_active": false, "kinetic_energy": "H 90%", "motion": "turns OH groups"}, {"frequency_cm-1": 549, "symmetry": "Bg", "relative_intensity": null, "raman_active": true, "kinetic_energy": "H 97%", "motion": "turns OH groups"}, {"frequency_cm-1": 584, "symmetry": "Au (∥ b)", "relative_intensity": 100, "raman_active": false, "kinetic_energy": "H 94%", "motion": "turns OH groups"}, {"frequency_cm-1": 612, "symmetry": "Ag", "relative_intensity": null, "raman_active": true, "kinetic_energy": "H 95%", "motion": "turns OH groups"}, {"frequency_cm-1": 3788, "symmetry": "Ag", "relative_intensity": null, "raman_active": true, "kinetic_energy": "H 94%", "motion": "stretches O–H"}, {"frequency_cm-1": 3790, "symmetry": "Bu (⊥ b)", "relative_intensity": 31, "raman_active": false, "kinetic_energy": "H 94%", "motion": "stretches O–H"}]}, "structure": {"cell": {"a": 11.072, "b": 4.3, "c": 7.292, "beta": 106.85}, "sites": [["Sr", "4i", 0.1999, 0, 0.2733], ["O", "4i", 0.3503, 0, 0.5986], ["H", "4i", 0.4402, 0, 0.618], ["Br", "4i", 0.1072, 0, 0.8191]], "relaxed_in": "r²SCAN", "starting_structure": "a calculated one from the Materials Project"}, "ground_state": {"method": "r²SCAN", "program": "dft", "energy_above_hull_meV_per_atom": 0, "magnetic_order": "none"}, "notes_on_the_results": {"notes": ["The Born charges, as means over directions and each element's atoms, are 2.37 for Sr, −1.57 for O, 0.35 for H and −1.15 for Br. A line's dipole needn't follow from the mean Born charges, since their principal values run from −1.85 to −1.22 for O."]}, "run_times": {"this_property": ["r²SCAN DFPT Γ-point phonons, permittivity and Born charges with their ground state (8 atoms, 72 k-points, further k-points of its own for the field's response): 16 s on 16 vCPUs (AMD EPYC)."]}}